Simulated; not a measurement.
{"film": "amorphous In–Zn oxide (In:Zn = 1:3)", "defect": "an oxygen vacancy", "method": "Plane-wave PAW DFT in VASP 6.6.1, with the potentials In_d, Ga_d_GW, Zn, O and H, at 450 eV, in a periodic amorphous cell of about 72 metal atoms, made self-consistent at the one k-point (¼, ¼, ¼). Each run begins with a rough one in PBEsol, which in a charged cell gives a BRMIX warning, as it starts from neutral atoms. Every run is a single point at a structure that r²SCAN relaxed in our DFT code, in a cell that a learned potential had quenched. A defect's structure is a minimum from a search about one site. It needn't be the lowest there, nor its charge the stable one. The cell has one defect for about 100 O, and a uniform background cancels any charge. Its O are matched to the perfect film's by the least movement, which also names any vacant site, and a distance from the defect is from the nearest of that site and its H. r²SCAN and LAK are meta-GGAs, and HSE06 is a screened hybrid. A quadrupole coupling, as NMR sees it, is C_Q = eQV_zz/h, where V_zz is the largest principal value in size of the electric field gradient at the nucleus, with the atoms at rest and no spin. η is that tensor's asymmetry, from 0 to 1, and near 1 the sign of C_Q means little. Q is 2.85783 for ²H, −25.58 for ¹⁷O, 772 for ¹¹⁵In, 107 for ⁷¹Ga and 122 for ⁶⁷Zn, in mb (Pyykkö, Mol. Phys. 116, 1328, 2018), the last good to 8%. The cores are frozen, so their polarisation is left out. The atoms described are any H, any hydroxyl's O, the nearest metal to any H on metal and, where electrons are trapped, the nearby metal or pair of metals whose spheres gain most s electrons in r²SCAN. Beside an H, those must also match the metals that hold the electrons in our DFT code. If that leaves no O or no metal, the most changed one is added, which is that within 4 Å whose 1s level the defect moves most, up or down. In, Ga and Zn count as bonded to O within 2.65, 2.35 and 2.5 Å, and to H within 2.45, 2.2 and 2.25, and H to O within 1.3.", "film's_making": "The film is modelled by 7 cubic, periodic and stoichiometric cells of 153 atoms, with no surface and no hydrogen of their own. A learned potential cooled each from a melt, at 30 K/ps from 1,900 to 700 K, at no pressure. Most compositions were cooled more slowly, but those like this one then tend to crystallise. 3 more of this film's cells were dropped for beginning to crystallise. r²SCAN relaxed the cells to zero pressure, though a cube keeps a shear stress of about 1 GPa, and aged them: it put a vacancy (neutral, and +2) or a proton at each O, or a hydride beside each metal atom, relaxed, undid that and relaxed again, and kept any form that was over 0.04 eV lower with no O–O or metal–metal bond. A wider search can still find lower ones. A sputtered or ALD film isn't made so, and its structure may differ.", "known_errors": "Against PySCF's r²SCAN with all electrons in 11 small molecules, the gradients at In, Ga and Zn were on average 10 to 12% too small with the usual potentials, and 2 to 4% with semicore ones, which free the next s and p shells. With either they were about 4% too small at O, and 3% too large at H. In four cells of amorphous InGaZnO₄, semicore potentials raised In's by 10%, Ga's by 9% and Zn's by 4%. No value here is corrected for that. In five defects' cells with the usual potentials, a cutoff of 600 eV or four k-points moved an element's in r²SCAN by under 1% on average. No larger cell was tried, and no second code has repeated a film.", "lab_check": "Against seven measured couplings of Zn, Ga and O in crystalline oxides and hydroxides, r²SCAN's median miss was 20%, which misses our bar of 15%, LAK's 20% and HSE06's 18%. r²SCAN's were 20 to 26% too small at three Ga, 43% at the one Zn, and up to 17% too large at three O. With semicore potentials, which we tried afterwards, its median miss was 18%. We found none at In or H, or in a film.", "series": "Quadrupole couplings: oxygen vacancies in amorphous In–Zn oxide (In:Zn = 1:3)", "cell": {"name": "cell 3, site 102", "atoms_with_no_defect": "In18 Zn54 O81", "side_Å": 12.39, "film's_density_g/cm³": 6.03}, "charge": "+2", "metals_about_the_vacant_site_in_the_perfect_film": "In4", "atoms_within_4_Å_of_the_defect_or_described_below,_by_their_numbers_in_this_cell,_xyz_in_Å": "the vacant site: 0.00 0.00 0.00; O 129: 1.09 -1.28 0.68; In 8: -1.04 -0.73 1.81; In 17: 1.08 -1.70 -1.40; In 0: -2.01 -0.18 -1.58; In 13: 0.39 2.44 0.90; O 79: -2.52 -0.70 0.35; O 122: -1.00 1.44 2.01; O 75: -0.92 -2.05 -1.67; O 115: 1.18 2.37 -1.09; Zn 54: 2.56 -0.24 1.37; O 83: -0.81 0.91 -2.88; O 102: 2.21 1.69 1.52; Zn 53: 1.09 1.33 -2.80; O 87: 2.08 -0.42 -2.67; O 85: -0.93 -2.87 1.92; O 88: -3.04 1.58 -1.29; Zn 32: 1.06 -2.99 1.87; Zn 47: 3.02 2.52 -0.21; O 105: -0.54 -0.79 3.87", "nuclei": [{"nucleus": "¹⁷O of atom 129", "is": "the most changed O within 4 Å", "neighbours_(and_how_many_O_each_metal_has)": "Zn at 1.93 Å (4 O), Zn at 2.08 Å (4 O), In at 2.13 Å (4 O), In at 2.48 Å (6 O)", "from_the_defect_Å": 1.81, "in_the_perfect_film": "Zn at 1.90 Å (4 O), Zn at 1.98 Å (4 O), In at 2.13 Å (5 O), In at 2.57 Å (6 O)", "moved_from_there_Å": 1.37, "in_the_perfect_film_in_r²SCAN": {"C_Q_MHz": 2.16, "η": 0.26}, "C_Q_MHz": {"r²SCAN": -2.15, "LAK": -2.01, "HSE06": -2.33}, "η": {"r²SCAN": 0.38, "LAK": 0.39, "HSE06": 0.4}}, {"nucleus": "⁶⁷Zn of atom 32", "is": "the most changed metal within 4 Å", "neighbours": "O at 1.88, 1.99, 2.03 and 2.08 Å; nearest metal Zn at 2.94 Å", "from_the_defect_Å": 3.68, "in_the_perfect_film": "O at 1.90, 1.95, 1.98 and 2.05 Å; nearest metal Zn at 2.93 Å", "moved_from_there_Å": 0.3, "in_the_perfect_film_in_r²SCAN": {"C_Q_MHz": 16.5, "η": 0.98}, "C_Q_MHz": {"r²SCAN": -23.0, "LAK": -23.3, "HSE06": -24.1}, "η": {"r²SCAN": 0.26, "LAK": 0.27, "HSE06": 0.24}}], "other_atoms_within_4_Å": {"columns": "the atom (and its neighbours), its distance from the defect in Å, C_Q in MHz in the perfect film in r²SCAN, the same here in r²SCAN, LAK and HSE06, and η here in r²SCAN", "rows": ["In 8 (6 O) 2.21 179 319 316 335 0.33", "In 17 (4 O, was 5 O) 2.45 90 120 120 127 0.74", "In 0 (5 O, was 6 O) 2.57 283 367 363 385 0.20", "In 13 (4 O, was 5 O) 2.62 205 375 366 397 0.32", "O 79 (In2Zn2) 2.63 3.53 3.95 3.68 4.15 0.69", "O 122 (In2Zn2) 2.67 3.05 4.11 3.82 4.35 0.64", "O 75 (In3, was In4) 2.80 3.34 -3.43 -3.19 -3.66 0.89", "O 115 (InZn3) 2.87 -1.21 -2.12 -1.97 -2.30 0.34", "Zn 54 (4 O) 2.92 -26.5 -14.8 -15.0 -15.5 0.90", "O 83 (In2Zn2) 3.13 2.12 2.67 2.51 2.80 0.74", "O 102 (In2Zn2) 3.17 1.57 2.39 2.24 2.57 0.51", "Zn 53 (4 O) 3.29 8.8 -10.1 -10.3 -10.5 0.51", "O 87 (In2Zn2) 3.41 -2.06 -3.02 -2.82 -3.25 0.49", "O 85 (In3Zn, was In2Zn) 3.57 -3.36 -2.36 -2.19 -2.56 0.25", "O 88 (InZn3) 3.67 -2.19 -2.44 -2.19 -2.61 0.79", "Zn 47 (4 O) 3.94 -18.3 21.3 21.7 21.8 0.81", "O 105 (In2Zn2) 3.98 3.53 3.04 2.84 3.23 0.69"]}, "run_times": ["r²SCAN ground state, with core levels and field gradients, in VASP, 2 runs (152 to 153 atoms): 362 to 501 s each on 16 vCPUs (AMD EPYC).", "LAK ground state, with core levels and field gradients, in VASP (152 atoms): 443 s on 16 vCPUs (Intel Xeon).", "HSE06 ground state, with core levels and field gradients, in VASP (152 atoms): 2,802 s on 16 vCPUs (AMD EPYC)."]}